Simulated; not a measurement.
{"formula": "CaAg2F6", "space_group": "P-1", "property": "infrared spectrum", "method": {"name": "r²SCAN+rVV10, from the harmonic vibrations at Γ and the Born charges, with those charges from Berry phases, and with the electronic permittivity in HSE06", "program": "dft", "known_error": "In our tests of r²SCAN on 200 measured infrared and Raman lines of 41 crystals, half of the frequencies were within 1.6% and nine in ten within 7%, soft ones worst, but no intensity was compared with a measurement; none of those tests was on a magnet."}, "notes": ["In our tests HSE06's electronic permittivity was 5% below the measured one in MnO, and 7 to 25% below PBEsol+U's in four oxides.", "By symmetry, the optical modes are 12Ag, seen in Raman spectra alone; and 12Au, seen in infrared spectra alone.", "Only a few kinds of bond are examined in naming a mode's motion, so it may also stretch others.", "The lines are at their harmonic, transverse frequencies. Stability away from Γ wasn't calculated. Intensities are areas, averaged over directions and for a mole of the formula as it's written. A relative one has the largest as 100, and is null where symmetry forbids the line. Only the main shares of the kinetic energy are given.", "The remaining notes are on the crystal's structure and ground state.", "Without a U, the gap in r²SCAN+rVV10 of a compound with moments on an open d shell can be several times too narrow.", "r²SCAN+rVV10 can choose the wrong magnetic order, or give one to a crystal that really has none."], "caution": "The crystal's structure or ground state is in some doubt; see the notes after the results.", "structure": {"cell": {"a": 3.898, "b": 5.44, "c": 6.246, "alpha": 104.49, "beta": 105.08, "gamma": 97.99}, "sites": [["Ag", "2i", 0.3498, 0.3371, 0.6663], ["Ca", "1a", 0, 0, 0], ["F", "2i", 0.1331, 0.8842, 0.3388], ["F", "2i", 0.1836, 0.3846, 0.3232], ["F", "2i", 0.4692, 0.7573, 0.016]], "relaxed_in": "r²SCAN+rVV10", "starting_structure": "a calculated one from the Alexandria database"}, "values": {"infrared_active_lines": 12, "strongest_line_cm-1": 297, "its_intensity_km_per_mol": 510, "total_intensity_km_per_mol": 2194, "highest_polar_longitudinal_frequency_cm-1": 494, "lines": [{"frequency_cm-1": 80, "symmetry": "Ag", "relative_intensity": null, "raman_active": true, "kinetic_energy": "Ag 97%"}, {"frequency_cm-1": 102, "symmetry": "Ag", "relative_intensity": null, "raman_active": true, "kinetic_energy": "Ag 73%, F 27%"}, {"frequency_cm-1": 120, "symmetry": "Au", "relative_intensity": 4, "raman_active": false, "kinetic_energy": "F 86%"}, {"frequency_cm-1": 128, "symmetry": "Au", "relative_intensity": 10, "raman_active": false, "kinetic_energy": "Ag 36%, Ca 34%, F 30%"}, {"frequency_cm-1": 152, "symmetry": "Ag", "relative_intensity": null, "raman_active": true, "kinetic_energy": "Ag 61%, F 39%"}, {"frequency_cm-1": 163, "symmetry": "Au", "relative_intensity": 20, "raman_active": false, "kinetic_energy": "F 58%, Ca 30%"}, {"frequency_cm-1": 171, "symmetry": "Ag", "relative_intensity": null, "raman_active": true, "kinetic_energy": "F 84%, Ag 16%"}, {"frequency_cm-1": 191, "symmetry": "Au", "relative_intensity": 30, "raman_active": false, "kinetic_energy": "F 65%, Ca 31%"}, {"frequency_cm-1": 195, "symmetry": "Au", "relative_intensity": 8, "raman_active": false, "kinetic_energy": "F 69%, Ca 19%"}, {"frequency_cm-1": 205, "symmetry": "Ag", "relative_intensity": null, "raman_active": true, "kinetic_energy": "F 100%"}, {"frequency_cm-1": 233, "symmetry": "Au", "relative_intensity": 27, "raman_active": false, "kinetic_energy": "Ca 55%, F 38%"}, {"frequency_cm-1": 251, "symmetry": "Ag", "relative_intensity": null, "raman_active": true, "kinetic_energy": "F 86%"}, {"frequency_cm-1": 273, "symmetry": "Ag", "relative_intensity": null, "raman_active": true, "kinetic_energy": "F 95%"}, {"frequency_cm-1": 275, "symmetry": "Au", "relative_intensity": 38, "raman_active": false, "kinetic_energy": "F 50%, Ca 49%"}, {"frequency_cm-1": 290, "symmetry": "Ag", "relative_intensity": null, "raman_active": true, "kinetic_energy": "F 99%"}, {"frequency_cm-1": 295, "symmetry": "Ag", "relative_intensity": null, "raman_active": true, "kinetic_energy": "F 99%"}, {"frequency_cm-1": 297, "symmetry": "Au", "relative_intensity": 100, "raman_active": false, "kinetic_energy": "F 68%, Ca 29%"}, {"frequency_cm-1": 320, "symmetry": "Au", "relative_intensity": 47, "raman_active": false, "kinetic_energy": "F 90%", "motion": "stretches Ag–F"}, {"frequency_cm-1": 340, "symmetry": "Au", "relative_intensity": 73, "raman_active": false, "kinetic_energy": "F 79%, Ag 18%", "motion": "stretches Ag–F"}, {"frequency_cm-1": 358, "symmetry": "Ag", "relative_intensity": null, "raman_active": true, "kinetic_energy": "F 89%", "motion": "stretches Ag–F"}, {"frequency_cm-1": 365, "symmetry": "Au", "relative_intensity": 44, "raman_active": false, "kinetic_energy": "F 81%", "motion": "stretches Ag–F"}, {"frequency_cm-1": 385, "symmetry": "Ag", "relative_intensity": null, "raman_active": true, "kinetic_energy": "F 90%", "motion": "stretches Ag–F"}, {"frequency_cm-1": 405, "symmetry": "Au", "relative_intensity": 30, "raman_active": false, "kinetic_energy": "F 93%", "motion": "stretches Ag–F"}, {"frequency_cm-1": 413, "symmetry": "Ag", "relative_intensity": null, "raman_active": true, "kinetic_energy": "F 90%", "motion": "stretches Ag–F"}]}, "ground_state": {"method": "r²SCAN+rVV10", "program": "dft", "energy_above_hull_meV_per_atom": 58, "magnetic_order": "antiferromagnetic", "kind_of_order_is_decided_in_this_method": false}, "notes_on_the_results": {"notes": ["The Born charges, as means over directions and each element's atoms, are 2.26 for Ag, 2.53 for Ca and −1.18 for F. A line's dipole needn't follow from the mean Born charges, since their principal values run from 1.56 to 3.12 for Ag and from −1.85 to −0.79 for F.", "The remaining notes are on the crystal's structure and ground state.", "The crystal's relaxation began in space group C2/m with 9 atoms in the primitive cell, and didn't keep that symmetry.", "The magnetic order is undecided, since a start with parallel spins from this structure ends lower.", "Against the structure on which the magnetic orders were first compared, the lowest one's relaxation strains the crystal by up to 14.2% and shifts atoms by up to 0.66 Å.", "Relaxed from the crystal's structure, a start with parallel spins ends as low or lower, so the magnetic order is in doubt."]}, "run_times": {"this_property": ["r²SCAN+rVV10 finite-difference Γ-point phonons with their ground state (18 atoms, 112 k-points, spin-polarised): 9.6 min on 16 vCPUs (Intel Xeon).", "r²SCAN+rVV10 single point with Berry-phase polarisation, 28 runs (18 atoms, 210 k-points, spin-polarised): 27 to 99 s each on 16 vCPUs, summing to 24 min.", "HSE06 single point (18 atoms, 45 k-points, spin-polarised): 77 s on 16 vCPUs (Intel Xeon).", "HSE06 DFPT permittivity and Born charges with their ground state (18 atoms, 45 k-points, further k-points of its own for the field's response, spin-polarised): 31 min on 32 vCPUs (Intel Xeon).", "Together these used 26 vCPU-hours."]}}